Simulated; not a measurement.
{"formula": "NiPd3Cu2", "space_group": "Cmmm", "property": "Bader charges", "method": {"name": "r²SCAN, with Bader's analysis of the density", "program": "our DFT code", "known_error": "In our tests on over 100 crystals, our DFT code's and VASP's mean charges of an element differed by 0.01 e in the median, and by about 0.3 e at most, in perchlorates, where our DFT code's match a calculation with all the electrons."}, "notes": ["A Bader charge is not an oxidation state: in a salt it's usually smaller, and in an alloy it also counts how the atoms share the space.", "Our own script averages the atoms' charges, and gives any maximum of the density on a bond between two like atoms of a non-metal or metalloid to those atoms.", "Electrons between the atoms, as in an electride, count as an atom's unless the density has a maximum there.", "The remaining notes are on the crystal's structure and ground state.", "r²SCAN can give a metal moments that are too large, or that the real one lacks, and can choose the wrong order."], "caution": "The crystal's structure or ground state is in some doubt; see the notes after the results.", "structure": {"cell": {"a": 4.238, "b": 12.664, "c": 5.911}, "sites": [["Ni", "4i", 0, 0.1662, 0], ["Pd", "4k", 0, 0, 0.2481], ["Pd", "8n", 0, 0.3324, 0.2481], ["Cu", "2b", 0.5, 0, 0], ["Cu", "2c", 0.5, 0, 0.5], ["Cu", "4j", 0, 0.1665, 0.5]], "relaxed_in": "r²SCAN", "starting_structure": "a calculated one from the Alexandria database"}, "values": {"mean_charges_e": {"Ni": 0.39, "Pd": -0.29, "Cu": 0.24}, "mean_basin_volumes_Å3": {"Ni": 10.7, "Pd": 15.6, "Cu": 10.9}}, "ground_state": {"method": "r²SCAN", "program": "our DFT code", "energy_above_hull_meV_per_atom": 16, "magnetic_order": "ferromagnetic"}, "notes_on_the_results": {"notes": ["The remaining notes are on the crystal's structure and ground state.", "The crystal's relaxation moved far from the starting structure."]}, "run_times": {"this_property": ["Our DFT code, r²SCAN single point with Bader charges (12 atoms, 640 k-points, spin-polarised): 64 s on 16 vCPUs (Intel Xeon)."]}}